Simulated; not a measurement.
{"formula": "Mg5Au2", "space_group": "Ibam", "property": "orbital make-up of the electronic states", "method": {"name": "r²SCAN, with Löwdin's projections of the states", "program": "our DFT code", "known_error": "In our tests on 61 crystals, our DFT code and VASP agreed within 0.05 eV on a centre and 1 point on a share nine times in ten, but another choice of orbitals often changes a share by 10 to 60% of itself, and typically moves a centre by 0.1 eV, or by 0.3 for an early metal's d and 0.7 for a metal's p."}, "notes": ["Our DFT code projects the states on free atoms' orbitals, made orthogonal by Löwdin's method, and our own script averages over energy, so counts and shares are approximate.", "A shell's centre is the mean energy of the middle 80% of its filled states, over all its element's atoms, and its marks are the means around their 10% and 90% points. Its count includes its share of the bonds, so a formally empty shell has one too.", "Energies are from the Fermi level, and states are counted down to −12 eV. A shell may have gaps between its marks, so its centre is a mean and needn't be a level. Weight in a distant band can pull a mark far out, and the centre too.", "Densities of states are of both spins, and are converged to about 5%, except beside narrow peaks and in dips. Those at the Fermi level are averaged over about 0.1 eV, so beside a steep edge they take in its tail.", "These states are calculated without spin–orbit coupling, which would split Au 5d."], "caution": "Some of these results are doubtful; see the notes after them.", "structure": {"cell": {"a": 6.917, "b": 13.287, "c": 5.922}, "sites": [["Mg", "4a", 0, 0, 0.25], ["Mg", "8g", 0, 0.2337, 0.25], ["Mg", "8j", 0.1535, 0.4168, 0], ["Au", "8j", 0.2358, 0.623, 0]], "relaxed_in": "r²SCAN", "starting_structure": "a calculated one from the Alexandria database"}, "values": {"filled_shells": {"Au 5d": {"electrons_per_atom": 9.8, "centre_eV": -5.2, "lower_mark_eV": -5.6, "upper_mark_eV": -4.7}}, "states_at_the_fermi_level_per_eV_per_atom": 0.35, "mean_states_per_eV_per_atom_in_ranges_from_the_fermi_level": {"−1.5 to 0 eV": 0.34, "−0.3 to 0 eV": 0.36, "0 to 0.3 eV": 0.33, "0 to 1.5 eV": 0.31}, "shares_at_the_fermi_level_percent": {"Au 5d": 3, "the rest": 97}, "states_at_the_fermi_level_per_eV_per_atom_of_its_element": {"Au 5d": 0.038}}, "ground_state": {"method": "r²SCAN", "program": "our DFT code", "energy_above_hull_meV_per_atom": 14, "magnetic_order": "none"}, "notes_on_the_results": {"notes": ["Within 1.5 eV of the Fermi level the density of states, per eV and atom and averaged over about 0.1 eV, is highest (0.38) at −0.35 eV. Within 1.5 eV of the Fermi level it is lowest (0.27) at the upper end of that range.", "The rest of the states lies in shells that aren't named, such as most elements' outer s, or in no orbital, as between the atoms. At the Fermi level it is so large that the named shells are a poor description. Most metals' empty p shells aren't projected on, so their neighbours' counts and shares take in part of that weight."]}, "run_times": {"this_property": ["Our DFT code, r²SCAN single point with density of states (14 atoms, 7×7×7 k-mesh, 12×12×12 k-mesh for the density of states): 41 s on 16 vCPUs (AMD EPYC)."]}}